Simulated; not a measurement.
{"material": "amorphous Al₀.₆Hf₀.₄O₁.₂₄N₀.₃₁ on SiGe₃", "family": "amorphous insulators on silicon, germanium and other cubic channels", "design": {"channel": "SiGe3", "host": "Al", "guest": "Hf", "share": 0.4, "nitrogen": 0.2}, "what": "one cell of amorphous Al₀.₆Hf₀.₄O₁.₂₄N₀.₃₁", "formula": "Al27Hf18N13O57", "method": "Quenched from the melt with the learned potential PET-MAD, which also gave the vibrations, and relaxed with its cell in r²SCAN (our DFT code). The gap with vibrations is from one snapshot, so its difference from the gap at rest is noisy. A gap is at Γ. It passes over one filled level for every 20 anions, and up to as many empty ones that are spread over fewer than ten atoms. The optical permittivity is from r²SCAN in VASP.", "check_against_measurements": {"summary": "This method failed its check, against internal photoemission from one group on 12 channels and photoemission from seven groups on silicon. Between channels, a change in the insulator's conduction edge over the channel's valence edge was 0.68 eV off (root mean square), where 0.5 was allowed and predicting no change gives 0.70. A change of insulator was 0.69 eV off for electrons, against 0.64, and 0.87 for holes, against 0.92. Without silica, both were about twice as far off as predicting no change. Against internal photoemission, the conduction edges of insulators other than silica lay 0.5 eV too low on silicon, on average, and 0.5 eV too high on germanium. Barriers for holes were 0.7 eV too high on average, and Al₂O₃'s and HfO₂'s on silicon 0.9 to 2.3 eV too high. Nine of the alloy channels weren't compared, SiGe among them. The channel's gap, which the barrier for electrons subtracts, is unchecked, as are the density, the permittivity and the bonds.", "properties": {}}, "caveats": ["By our own rule, a cell is partly crystallised if its cations' strongest Bragg peak is over half a perfect crystal's. Glassy ones have 0.15 to 0.4 of it, and some lie between.", "The hybrid's gaps of these glasses can miss those of real films by about 2 eV either way. Silica's is 9.9 eV against a measured 8.9 (Afanas'ev and Stesmans, 2000)."], "quench_ps": 13.8, "partly_crystallised": false, "density_g_cm3": 5.907, "optical_permittivity_zz": 3.69, "gap_ev": {"r2scan": 4.029, "hse06": 4.931, "dielectric_dependent_pbe0": 5.852, "dielectric_dependent_pbe0_with_vibrations": 5.429}, "cations": {"Al": {"anions_around": 4.296, "median_bond_angstrom": 1.819}, "Hf": {"anions_around": 6.167, "median_bond_angstrom": 2.124}}, "largest_force_left_ev_angstrom": 0.019, "structure_from_learned_potential": {"lattice_angstrom": [[11.209, 0.0, 0.0], [0.0, 11.209, 0.0], [0.0, 0.0, 11.209]], "sites_fractional": [["Hf", 0.9029, 0.5167, 0.5078], ["Al", 0.7699, 0.8835, 0.7423], ["Al", 0.8647, 0.6252, 0.7823], ["Al", 0.2666, 0.8559, 0.4838], ["Al", 0.212, 0.0786, 0.396], ["O", 0.0739, 0.0, 0.77], ["O", 0.1878, 0.4055, 0.0039], ["N", 0.3707, 0.0465, 0.7911], ["Al", 0.1015, 0.6401, 0.8122], ["O", 0.9935, 0.7299, 0.7354], ["O", 0.9408, 0.4118, 0.3695], ["O", 0.3748, 0.4109, 0.1212], ["Al", 0.6561, 0.5452, 0.396], ["O", 0.7236, 0.3518, 0.8294], ["O", 0.8236, 0.6924, 0.1077], ["O", 0.276, 0.378, 0.5579], ["O", 0.4465, 0.2451, 0.3935], ["O", 0.9773, 0.8419, 0.4818], ["O", 0.4185, 0.8281, 0.4604], ["Al", 0.2152, 0.3926, 0.6963], ["O", 0.78, 0.7438, 0.657], ["Hf", 0.2048, 0.628, 0.29], ["Al", 0.6817, 0.6908, 0.0314], ["Al", 0.6003, 0.9685, 0.1209], ["O", 0.3605, 0.034, 0.3546], ["O", 0.9351, 0.3433, 0.9625], ["Hf", 0.0529, 0.8732, 0.6367], ["N", 0.2743, 0.6899, 0.1357], ["O", 0.5494, 0.6405, 0.1079], ["Al", 0.2037, 0.6085, 0.5782], ["O", 0.9054, 0.1155, 0.4311], ["Hf", 0.0347, 0.8551, 0.3021], ["Al", 0.5342, 0.1825, 0.5086], ["O", 0.0647, 0.571, 0.524], ["O", 0.2018, 0.8024, 0.355], ["N", 0.7173, 0.6363, 0.876], ["N", 0.9743, 0.0377, 0.0433], ["Hf", 0.7628, 0.062, 0.3103], ["O", 0.7179, 0.4278, 0.4793], ["Hf", 0.3491, 0.4096, 0.4092], ["O", 0.0036, 0.4953, 0.1423], ["Al", 0.3373, 0.6955, 0.8184], ["O", 0.0421, 0.8259, 0.1161], ["Al", 0.5038, 0.9538, 0.4162], ["Al", 0.5113, 0.9901, 0.7114], ["N", 0.2132, 0.5522, 0.7349], ["O", 0.4919, 0.0367, 0.5584], ["O", 0.7133, 0.4953, 0.237], ["N", 0.3131, 0.5969, 0.4527], ["Hf", 0.9962, 0.2494, 0.3342], ["Al", 0.3814, 0.9635, 0.9506], ["O", 0.6537, 0.8966, 0.4387], ["O", 0.5775, 0.501, 0.7357], ["O", 0.6685, 0.8443, 0.0568], ["O", 0.5431, 0.2541, 0.1767], ["O", 0.2927, 0.1935, 0.1817], ["Al", 0.654, 0.4839, 0.875], ["Hf", 0.8684, 0.1934, 0.0469], ["O", 0.1514, 0.2188, 0.4123], ["O", 0.3892, 0.584, 0.9208], ["O", 0.1911, 0.7408, 0.891], ["O", 0.5245, 0.2755, 0.6355], ["O", 0.0941, 0.2893, 0.7235], ["N", 0.8562, 0.4875, 0.686], ["N", 0.4799, 0.043, 0.0517], ["Hf", 0.1459, 0.0823, 0.1058], ["O", 0.1962, 0.7724, 0.6024], ["O", 0.2205, 0.4373, 0.2857], ["Al", 0.0356, 0.4555, 0.0006], ["Al", 0.5476, 0.1888, 0.0318], ["Al", 0.7232, 0.1881, 0.8269], ["N", 0.4266, 0.7131, 0.6843], ["O", 0.1858, 0.9857, 0.5265], ["O", 0.5671, 0.4423, 0.9937], ["O", 0.588, 0.6406, 0.5178], ["O", 0.1155, 0.0203, 0.279], ["O", 0.9912, 0.5617, 0.889], ["Al", 0.4339, 0.1476, 0.2528], ["Hf", 0.3648, 0.4108, 0.9451], ["Al", 0.4354, 0.6824, 0.5204], ["Hf", 0.8561, 0.8845, 0.093], ["O", 0.0288, 0.6702, 0.294], ["N", 0.8042, 0.6376, 0.4051], ["O", 0.2411, 0.9432, 0.0303], ["Hf", 0.6009, 0.6803, 0.7044], ["O", 0.6962, 0.1992, 0.9876], ["N", 0.8789, 0.1531, 0.8542], ["O", 0.5962, 0.1113, 0.7757], ["O", 0.4686, 0.2618, 0.9195], ["O", 0.3146, 0.2995, 0.78], ["O", 0.6809, 0.1415, 0.4625], ["O", 0.8537, 0.8942, 0.8761], ["Al", 0.1838, 0.7938, 0.0454], ["Al", 0.4572, 0.2072, 0.7732], ["Al", 0.8118, 0.1161, 0.5585], ["Hf", 0.8813, 0.5759, 0.2312], ["N", 0.802, 0.2398, 0.6558], ["O", 0.5684, 0.0232, 0.276], ["O", 0.179, 0.1613, 0.9456], ["O", 0.5093, 0.4878, 0.3438], ["N", 0.8537, 0.8973, 0.2832], ["O", 0.4117, 0.8045, 0.9355], ["O", 0.8372, 0.9718, 0.6285], ["Al", 0.2219, 0.3395, 0.1563], ["Al", 0.9548, 0.0172, 0.8786], ["O", 0.6127, 0.8739, 0.7435], ["O", 0.7469, 0.0341, 0.1266], ["Al", 0.4107, 0.684, 0.0478], ["Hf", 0.9213, 0.3213, 0.7752], ["Hf", 0.797, 0.8062, 0.4679], ["Hf", 0.2032, 0.1356, 0.7844], ["Hf", 0.5545, 0.4399, 0.1705], ["Hf", 0.6847, 0.3789, 0.6412], ["O", 0.8445, 0.2053, 0.2309], ["O", 0.0744, 0.2516, 0.1656]]}, "structure_after_r2scan": {"lattice_angstrom": [[11.237, -0.174, 0.258], [-0.174, 11.2, 0.012], [0.258, 0.012, 11.256]], "sites_fractional": [["Hf", 0.9051, 0.5275, 0.498], ["Al", 0.7584, 0.8938, 0.7337], ["Al", 0.8467, 0.6463, 0.7564], ["Al", 0.275, 0.8792, 0.4619], ["Al", 0.2014, 0.0882, 0.3936], ["O", 0.0776, 0.0019, 0.767], ["O", 0.2006, 0.3911, 0.014], ["N", 0.3701, 0.0513, 0.7924], ["Al", 0.0931, 0.6264, 0.8121], ["O", 0.9935, 0.7223, 0.741], ["O", 0.9398, 0.4199, 0.36], ["O", 0.3805, 0.4051, 0.1311], ["Al", 0.6571, 0.5438, 0.3951], ["O", 0.7331, 0.3578, 0.8365], ["O", 0.8253, 0.6915, 0.1035], ["O", 0.286, 0.3696, 0.5648], ["O", 0.4437, 0.2394, 0.3957], ["O", 0.9716, 0.8364, 0.4906], ["O", 0.422, 0.8272, 0.4542], ["Al", 0.226, 0.3985, 0.7032], ["O", 0.775, 0.7501, 0.6533], ["Hf", 0.2005, 0.6224, 0.2898], ["Al", 0.6833, 0.6928, 0.0307], ["Al", 0.597, 0.9665, 0.1254], ["O", 0.3452, 0.0218, 0.3702], ["O", 0.9315, 0.3352, 0.9875], ["Hf", 0.0623, 0.8732, 0.6336], ["N", 0.2725, 0.6861, 0.1354], ["O", 0.5456, 0.6389, 0.1032], ["Al", 0.2045, 0.6181, 0.5739], ["O", 0.9021, 0.1225, 0.4283], ["Hf", 0.0372, 0.8511, 0.3106], ["Al", 0.5326, 0.1897, 0.5103], ["O", 0.0689, 0.5753, 0.5197], ["O", 0.2021, 0.8001, 0.3525], ["N", 0.7178, 0.6431, 0.8741], ["N", 0.968, 0.0307, 0.0371], ["Hf", 0.7613, 0.0649, 0.3174], ["O", 0.7185, 0.4308, 0.4793], ["Hf", 0.3443, 0.4086, 0.4099], ["O", 0.0216, 0.5136, 0.1358], ["Al", 0.3254, 0.6804, 0.814], ["O", 0.0437, 0.8284, 0.1255], ["Al", 0.5083, 0.9558, 0.4208], ["Al", 0.5099, 0.9943, 0.7102], ["N", 0.2175, 0.5609, 0.7277], ["O", 0.4912, 0.0395, 0.5584], ["O", 0.7159, 0.4945, 0.2334], ["N", 0.3147, 0.5937, 0.4475], ["Hf", 0.9947, 0.2565, 0.3309], ["Al", 0.3803, 0.9591, 0.9485], ["O", 0.6581, 0.9097, 0.43], ["O", 0.5805, 0.4994, 0.7412], ["O", 0.672, 0.8434, 0.0691], ["O", 0.5451, 0.249, 0.1733], ["O", 0.2956, 0.1834, 0.1951], ["Al", 0.6583, 0.4878, 0.8752], ["Hf", 0.8555, 0.1802, 0.0456], ["O", 0.1448, 0.2274, 0.4131], ["O", 0.388, 0.5785, 0.9175], ["O", 0.1803, 0.7247, 0.8979], ["O", 0.5275, 0.2788, 0.6384], ["O", 0.1006, 0.2967, 0.7372], ["N", 0.8531, 0.5004, 0.6772], ["N", 0.4805, 0.0316, 0.0505], ["Hf", 0.1356, 0.0708, 0.1044], ["O", 0.2038, 0.7817, 0.591], ["O", 0.2176, 0.4334, 0.2892], ["Al", 0.0501, 0.4349, 0.0099], ["Al", 0.5455, 0.1801, 0.0299], ["Al", 0.732, 0.19, 0.8178], ["N", 0.4216, 0.7083, 0.6806], ["O", 0.1705, 0.9891, 0.5213], ["O", 0.5682, 0.441, 0.9946], ["O", 0.5871, 0.6449, 0.5152], ["O", 0.1114, 0.0205, 0.282], ["O", 0.0115, 0.5076, 0.8758], ["Al", 0.4335, 0.1443, 0.2604], ["Hf", 0.3759, 0.4052, 0.9527], ["Al", 0.4336, 0.6838, 0.5161], ["Hf", 0.8571, 0.8825, 0.1074], ["O", 0.025, 0.668, 0.3004], ["N", 0.8029, 0.6425, 0.3982], ["O", 0.2372, 0.9388, 0.028], ["Hf", 0.5891, 0.6791, 0.7024], ["O", 0.6932, 0.1837, 0.9784], ["N", 0.8876, 0.1617, 0.8525], ["O", 0.6004, 0.1139, 0.7704], ["O", 0.4717, 0.2554, 0.9228], ["O", 0.3221, 0.3074, 0.7886], ["O", 0.6804, 0.1545, 0.4637], ["O", 0.8464, 0.9007, 0.8564], ["Al", 0.1819, 0.7862, 0.0472], ["Al", 0.4617, 0.2087, 0.7754], ["Al", 0.808, 0.1288, 0.5585], ["Hf", 0.8851, 0.5757, 0.2242], ["N", 0.8091, 0.2489, 0.6608], ["O", 0.5569, 0.0283, 0.2793], ["O", 0.181, 0.158, 0.9518], ["O", 0.5123, 0.4815, 0.347], ["N", 0.8576, 0.9001, 0.2902], ["O", 0.4046, 0.8002, 0.9299], ["O", 0.8163, 0.9816, 0.6154], ["Al", 0.2309, 0.3287, 0.1654], ["Al", 0.9503, 0.0193, 0.8706], ["O", 0.6022, 0.8738, 0.7383], ["O", 0.7441, 0.033, 0.1382], ["Al", 0.4098, 0.6816, 0.0421], ["Hf", 0.9281, 0.3412, 0.7924], ["Hf", 0.7925, 0.8108, 0.4634], ["Hf", 0.2038, 0.1421, 0.7897], ["Hf", 0.5573, 0.4354, 0.1719], ["Hf", 0.6947, 0.3838, 0.6436], ["O", 0.8488, 0.2069, 0.2298], ["O", 0.0839, 0.2464, 0.1696]]}, "run_times": ["r²SCAN and HSE06 on the channel's crystal in our DFT code (8 atoms): 227 s on 16 vCPUs (AMD EPYC).", "melt, quench and vibrations of the glass with PET-MAD, 6 runs (115 atoms): 997 to 3,422 s each on 4 vCPUs (AMD EPYC, Intel Xeon).", "r²SCAN relaxation of the glass in our DFT code, 6 runs (115 atoms): 173 to 514 s each on 16 vCPUs (AMD EPYC, Intel Xeon).", "levels of the glass in our DFT code, once with HSE06 and twice with dielectric-dependent PBE0, 6 runs (115 atoms): 279 to 672 s each on 16 vCPUs (AMD EPYC, Intel Xeon).", "melt and quench of the insulator on the channel with PET-MAD, 10 runs (242 atoms): 697 to 1,154 s each on 16 vCPUs (AMD EPYC, Intel Xeon).", "r²SCAN relaxation of the stack in our DFT code, 10 runs (242 atoms): 230 to 758 s each on 16 vCPUs (AMD EPYC, Intel Xeon)."]}